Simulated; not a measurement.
{"formula": "SrPdCr2O8", "space_group": "P-3", "property": "band gap", "method": {"name": "HSE06, without phonons or spin–orbit coupling", "program": "dft", "known_error": "In our one test on a magnet of a 4d or 5d metal HSE06's gap was about 2 eV wider than the measured one, and in 44 magnetic insulators of 3d metals it missed by 0.7 eV on average."}, "notes": ["The least direct gap is taken within one spin.", "HSE06's band edges were sought on its k-mesh, at points where the ground state's bands lie at or near their edges, and where its own levels pointed to a narrower gap. So a place that symmetry doesn't fix is usually taken from those bands, and is only rough.", "Coordinates of k are in the reciprocal axes of the conventional cell.", "The remaining notes are on the crystal's structure and ground state.", "r²SCAN can choose the wrong magnetic order, or give one to a crystal that really has none."], "caution": "The crystal's structure or ground state is in some doubt; see the notes after the results.", "structure": {"cell": {"a": 5.335, "c": 7.07}, "sites": [["Sr", "1a", 0, 0, 0], ["Pd", "1b", 0, 0, 0.5], ["Cr", "2d", "1/3", "2/3", 0.2311], ["O", "2d", "1/3", "2/3", 1.0019], ["O", "6g", 0.0964, 0.3356, 0.3013]], "relaxed_in": "r²SCAN", "starting_structure": "a calculated one from the Alexandria database"}, "values": {"band_gap_eV": 2.49, "gap_type": "between opposite spins", "valence_top_at": "L", "conduction_bottom_at": "near k = (0.38, −0.17, 0.17)", "least_direct_gap_eV": 2.88, "least_direct_gap_at": "L"}, "ground_state": {"method": "r²SCAN", "program": "dft", "energy_above_hull_meV_per_atom": 65, "band_gap_eV": 1.24, "magnetic_order": "ferromagnetic", "kind_of_order_is_decided_in_this_method": false}, "notes_on_the_results": {"notes": ["The valence top is in the majority spin, and the conduction bottom in the other.", "The remaining notes are on the crystal's structure and ground state.", "The magnetic order is undecided, since the lowest states are too close to rank with confidence.", "The gap depends on the order: in r²SCAN and on the same k-points, another state, with opposed spins and no net moment, has a gap that is 0.05 eV wider."]}, "run_times": {"this_property": ["HSE06 single point with band energies (12 atoms, 48 k-points, bands at 3 k-points, spin-polarised): 40 s on 16 vCPUs (AMD EPYC)."]}}